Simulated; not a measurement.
{"formula": "Cs2CuNbSe4", "space_group": "Fddd", "property": "the paramagnet's gap, local moments and mass enhancement, from its d electrons' repulsion", "method": {"name": "DFT+DMFT, starting from the crystal as relaxed in r²SCAN+rVV10", "program": "w2dynamics 1.1.5; Quantum ESPRESSO 7.5; TRIQS 4.0.2", "settings": {"double_counting": "fixed", "kelvin": 600, "anion_u": true}, "run_in": "r²SCAN+DMFT at 600 K with a fixed double counting", "by_quantity": ["band gap: r²SCAN+DMFT at 600 K with a fixed double counting, paramagnetic"], "in_general": "Dynamical mean-field theory solves open d shells' density–density repulsion by quantum Monte Carlo, without magnetic order, spin–orbit coupling or correlations between atoms. It starts from DFT, with a fixed U lowering anions' p levels. U is from linear response (±0.5 eV), and J 70% of the atom's. Gaps are mostly within 1 eV of measurement (Fe₂O₃'s is nearly doubled), γ within about threefold. Some Mott insulators stay metallic. Its bands are r²SCAN's, or PBEsol's if that loop fails, lets a d count run away or loses a high spin. In our tests its gaps on r²SCAN's and PBEsol's bands differed by up to about 0.8 eV, either way. On r²SCAN's its γ was lower in 9 of 10 metals, typically by 15%, and so further below measurement in 8. On r²SCAN's bands over a third of the high-spin oxides of Mn, Fe and Co didn't settle, and so got no values. On PBEsol's, the fluoride MnF₂'s gap is 2 to 4 eV too narrow. Quantum ESPRESSO gives the bands and U. TRIQS gives the orbitals and lattice sums, and w2dynamics the Monte Carlo, which TRIQS repeats. Our own scripts run the loop, fit the self-energy, and derive gaps, masses and γ.", "caveats": ["A broad band may give none, though it holds many states. The gap is found from a self-energy that is continued from imaginary frequencies, so gaps that differ by under about 0.4 eV may differ only by noise.", "Hund's coupling, the double counting and the use of a U on anions were chosen here to suit measured gaps, masses and heat capacities, perhaps including this crystal's."]}, "values": {"paramagnet's_state_by_DMFT_(insulator_semimetal_bad_metal_damped_metal_or_Fermi_liquid)": "insulator", "paramagnet's_gap_by_DMFT_in_eV": 2.0, "magnetic_ions'_share_of_the_states_at_the_poorer_edge_of_the_gap_by_DMFT_taken_as_0_if_there_is_no_gap_or_a_wide_band_sets_it_in_%": 0, "mass_enhancement_by_DMFT": null, "electronic_heat_capacity_coefficient_γ_by_DMFT_per_formula_unit_in_mJ/(mol_K²)": null, "paramagnet's_largest_lasting_local_moment_along_one_axis_by_DMFT_in_μB": 0.1, "largest_instantaneous_local_moment_along_one_axis_by_DMFT_in_μB": 1.65}, "structure": {"origin_choice": 2, "cell": {"a": 5.773, "b": 14.454, "c": 25.259}, "sites": [["Cs", "16g", 0.125, 0.125, 0.4461], ["Cu", "8a", 0.125, 0.125, 0.125], ["Nb", "8b", 0.125, 0.125, 0.625], ["Se", "32h", 0.1219, 0.2796, 0.9295]], "relaxed_in": "r²SCAN+rVV10", "starting_structure": "a measured one from the Crystallography Open Database"}, "notes_on_the_results": {"notes": ["DFT+DMFT of the paramagnet at 600 K, by w2dynamics and TRIQS on Quantum ESPRESSO's r²SCAN bands without spin (with a GGA's pseudopotentials). The p levels are lowered by a fixed U, from linear response in other compounds: 3 eV on Se. The d shells have U from linear response in PBEsol and J at 70% of the free atom's: 3.0 and 0.48 eV for Nb. The response gave no sound U here, within the time allowed, for Nb, so the one above is what it usually gives that element in such crystals. Those of Cu have too few states just above or just below the Fermi level to count as open, and were left as bands. The double counting is fixed at the bands' own d counts, which holds the shells near those, in place of the density's feedback.", "The paramagnet is an insulator, with a gap of 2.0 eV, where the bands have a gap of 2.1 eV. In their nearest 0.5 eV, the main bodies of states are 3% Nb d on the filled side and 61% Nb d on the empty one.", "Nb's d shell holds 3.67 electrons with its share of the bonds (3.70 in the bands), and that number fluctuates by ±1.13. Electrons in each orbital (x lies along a, and z at right angles to a and b): e 0.63; e 0.75; t₂ (dxz) 0.74; t₂ (dxy) 0.76; t₂ (dyz) 0.79.", "Nb's moment is 1.65 μB at any instant, as a root mean square along one axis, and 0.06 μB of that lasts rather than being screened. Its d states peak at about −3.7, +1.3 and +2.0 eV from the middle of the gap. Peaks that lie over 1 eV away are rough, and may merge. A broad band may give none, though it holds many states. The gap is found from a self-energy that is continued from imaginary frequencies, so gaps that differ by under about 0.4 eV may differ only by noise."]}, "run_times": {"this_calculation": ["Quantum ESPRESSO, DFPT@PBEsol linear-response Hubbard U with its ground state, unfinished (16 atoms, 1 perturbed atom, coarse k- and q-meshes): 3.6 h on 16 vCPUs (AMD EPYC)."]}}